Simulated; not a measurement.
{"series": "on bare Ru(0001): first HL dissociates at a bond to H; and in this step the two parts join again and leave", "what_changes": "the ligand L", "about": "These values are gathered from the members' own records, and the series may have further members that aren't given here. A pair of members is compared in the methods that have both. The methods disagree on it if two put it in opposite orders, each by more than any stated margin, and it's otherwise too close to tell if one is within that margin. Signs are counted likewise. A percentage is null where the mean size is within the margin. Agreement between methods doesn't show that they're right.", "quantities": [{"quantity": "the barrier from the lowest earlier minimum on the surface to the saddle, in eV", "methods_and_checks": ["Plane-wave PAW DFT on slabs in the DFT code, with no zero-point terms. A learned potential proposed the structures, r²SCAN+rVV10 converged them, and any other method is a single point on those. Too few measurements were found to check this sort of step. Against the barrier to H₂'s desorption from Cu(111), derived from experiments, r²SCAN+rVV10 was 0.10 eV too high (11% of its size). On the same structures the error was 0.01 eV (1%) in rev-vdW-DF2, 0.01 eV (1%) in RPBE. RPBE has no dispersion term, so can put a state that dispersion binds, as it does a large adsorbed molecule, far too high. The methods' agreement is therefore also counted without it."], "members": [{"member": "Br", "r²SCAN+rVV10": 2.43, "rev-vdW-DF2": 2.23, "RPBE": 2.05}, {"member": "Cl", "r²SCAN+rVV10": 2.17, "rev-vdW-DF2": 1.99, "RPBE": 1.79}, {"member": "Cp", "r²SCAN+rVV10": 0.89, "rev-vdW-DF2": 0.83, "RPBE": 0.79}, {"member": "Et", "r²SCAN+rVV10": 0.96, "rev-vdW-DF2": 0.87, "RPBE": 0.76}, {"member": "F", "r²SCAN+rVV10": 1.3, "rev-vdW-DF2": 1.14, "RPBE": 1.05}, {"member": "Me", "r²SCAN+rVV10": 1.18, "rev-vdW-DF2": 1.07, "RPBE": 0.87}, {"member": "NMe₂", "r²SCAN+rVV10": 1.5, "rev-vdW-DF2": 1.35, "RPBE": 1.17}, {"member": "OMe", "r²SCAN+rVV10": 1.56, "rev-vdW-DF2": 1.42, "RPBE": 1.3}], "agreement": {"margin": 0.03, "all methods but RPBE": {"on_each_member's_sign": {"agree": 8, "disagree": 0}, "on_each_pair's_order": {"agree": 28, "disagree": 0}}, "all methods": {"on_each_member's_sign": {"agree": 8, "disagree": 0}, "on_each_pair's_order": {"agree": 27, "disagree": 0, "too_close_to_tell": 1}}, "rev-vdW-DF2 against r²SCAN+rVV10": {"on_each_member's_sign": {"agree": 8, "disagree": 0}, "on_each_pair's_order": {"agree": 28, "disagree": 0}, "mean_difference": -0.136, "mean_absolute_difference_as_percent_of_the_mean_size": 9.1, "mean_absolute_difference_in_changes_between_members_as_percent_of_their_mean_size": 8.8}, "RPBE against r²SCAN+rVV10": {"on_each_member's_sign": {"agree": 8, "disagree": 0}, "on_each_pair's_order": {"agree": 27, "disagree": 0, "too_close_to_tell": 1}, "mean_difference": -0.276, "mean_absolute_difference_as_percent_of_the_mean_size": 18.4, "mean_absolute_difference_in_changes_between_members_as_percent_of_their_mean_size": 17.3}}}, {"quantity": "the largest rise on the whole way from the reactants to the products, any desorption included, in eV", "methods_and_checks": ["Plane-wave PAW DFT on slabs in the DFT code, with no zero-point terms. A learned potential proposed the structures, r²SCAN+rVV10 converged them, and any other method is a single point on those. Too few measurements were found to check this sort of step. Against the barrier to H₂'s desorption from Cu(111), derived from experiments, r²SCAN+rVV10 was 0.10 eV too high (11% of its size). On the same structures the error was 0.01 eV (1%) in rev-vdW-DF2, 0.01 eV (1%) in RPBE. RPBE has no dispersion term, so can put a state that dispersion binds, as it does a large adsorbed molecule, far too high. The methods' agreement is therefore also counted without it."], "members": [{"member": "Br", "r²SCAN+rVV10": 3.0, "rev-vdW-DF2": 2.69, "RPBE": 2.05}, {"member": "Cl", "r²SCAN+rVV10": 2.62, "rev-vdW-DF2": 2.34, "RPBE": 1.79}, {"member": "Cp", "r²SCAN+rVV10": 3.31, "rev-vdW-DF2": 2.9, "RPBE": 1.27}, {"member": "Et", "r²SCAN+rVV10": 0.96, "rev-vdW-DF2": 0.87, "RPBE": 0.76}, {"member": "F", "r²SCAN+rVV10": 1.3, "rev-vdW-DF2": 1.14, "RPBE": 1.05}, {"member": "Me", "r²SCAN+rVV10": 1.18, "rev-vdW-DF2": 1.07, "RPBE": 0.87}, {"member": "NMe₂", "r²SCAN+rVV10": 1.89, "rev-vdW-DF2": 1.62, "RPBE": 1.17}, {"member": "OMe", "r²SCAN+rVV10": 1.65, "rev-vdW-DF2": 1.42, "RPBE": 1.3}], "agreement": {"margin": 0.03, "all methods but RPBE": {"on_each_member's_sign": {"agree": 8, "disagree": 0}, "on_each_pair's_order": {"agree": 28, "disagree": 0}}, "all methods": {"on_each_member's_sign": {"agree": 8, "disagree": 0}, "on_each_pair's_order": {"agree": 24, "disagree": 3, "too_close_to_tell": 1}}, "rev-vdW-DF2 against r²SCAN+rVV10": {"on_each_member's_sign": {"agree": 8, "disagree": 0}, "on_each_pair's_order": {"agree": 28, "disagree": 0}, "mean_difference": -0.233, "mean_absolute_difference_as_percent_of_the_mean_size": 11.7, "mean_absolute_difference_in_changes_between_members_as_percent_of_their_mean_size": 12.2}, "RPBE against r²SCAN+rVV10": {"on_each_member's_sign": {"agree": 8, "disagree": 0}, "on_each_pair's_order": {"agree": 24, "disagree": 3, "too_close_to_tell": 1}, "mean_difference": -0.706, "mean_absolute_difference_as_percent_of_the_mean_size": 35.5, "mean_absolute_difference_in_changes_between_members_as_percent_of_their_mean_size": 61.5}}}, {"quantity": "the reaction energy, in eV", "methods_and_checks": ["Plane-wave PAW DFT on slabs in the DFT code, with no zero-point terms. A learned potential proposed the structures, r²SCAN+rVV10 converged them, and any other method is a single point on those. Too few measurements were found to check this sort of step. Against the barrier to H₂'s desorption from Cu(111), derived from experiments, r²SCAN+rVV10 was 0.10 eV too high (11% of its size). On the same structures the error was 0.01 eV (1%) in rev-vdW-DF2, 0.01 eV (1%) in RPBE. RPBE has no dispersion term, so can put a state that dispersion binds, as it does a large adsorbed molecule, far too high. The methods' agreement is therefore also counted without it."], "members": [{"member": "Br", "r²SCAN+rVV10": 3.0, "rev-vdW-DF2": 2.69, "RPBE": 1.97}, {"member": "Cl", "r²SCAN+rVV10": 2.62, "rev-vdW-DF2": 2.34, "RPBE": 1.63}, {"member": "Cp", "r²SCAN+rVV10": 3.31, "rev-vdW-DF2": 2.9, "RPBE": 1.27}, {"member": "Et", "r²SCAN+rVV10": 0.73, "rev-vdW-DF2": 0.52, "RPBE": -0.42}, {"member": "F", "r²SCAN+rVV10": 1.25, "rev-vdW-DF2": 0.99, "RPBE": 0.5}, {"member": "Me", "r²SCAN+rVV10": 0.73, "rev-vdW-DF2": 0.54, "RPBE": -0.23}, {"member": "NMe₂", "r²SCAN+rVV10": 1.89, "rev-vdW-DF2": 1.62, "RPBE": 0.36}, {"member": "OMe", "r²SCAN+rVV10": 1.65, "rev-vdW-DF2": 1.42, "RPBE": 0.54}], "agreement": {"margin": 0.03, "all methods but RPBE": {"on_each_member's_sign": {"agree": 8, "disagree": 0}, "on_each_pair's_order": {"agree": 27, "disagree": 0, "too_close_to_tell": 1}}, "all methods": {"on_each_member's_sign": {"agree": 6, "disagree": 2}, "on_each_pair's_order": {"agree": 23, "disagree": 4, "too_close_to_tell": 1}}, "rev-vdW-DF2 against r²SCAN+rVV10": {"on_each_member's_sign": {"agree": 8, "disagree": 0}, "on_each_pair's_order": {"agree": 27, "disagree": 0, "too_close_to_tell": 1}, "mean_difference": -0.27, "mean_absolute_difference_as_percent_of_the_mean_size": 14.2, "mean_absolute_difference_in_changes_between_members_as_percent_of_their_mean_size": 6.5}, "RPBE against r²SCAN+rVV10": {"on_each_member's_sign": {"agree": 6, "disagree": 2}, "on_each_pair's_order": {"agree": 23, "disagree": 4, "too_close_to_tell": 1}, "mean_difference": -1.2, "mean_absolute_difference_as_percent_of_the_mean_size": 63.0, "mean_absolute_difference_in_changes_between_members_as_percent_of_their_mean_size": 36.8}}}]}